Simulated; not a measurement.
{"formula": "CsCaCl3", "space_group": "Pm-3m", "property": "the gap in a hybrid whose exact exchange follows the crystal's screening at every distance", "method": {"name": "a range-separated dielectric-dependent hybrid, starting from the crystal as relaxed in r²SCAN+rVV10", "program": "dft", "run_in": "DD-RSH-CAM with spin–orbit coupling", "in_general": "DD-RSH-CAM (Chen et al., 2018, Phys. Rev. Materials 2, 073803) has full exact exchange at short range, and at long range a share 1/ε∞, by r²SCAN. Elements beyond Ni bring spin–orbit coupling, except beside some lanthanides. Zero-point motion is omitted. On 37 semiconductors without O or Cu, at measured cells, its mean error was 0.16 eV, and plain HSE06's 0.22. Many oxides' gaps are 0.5 to 1 eV too wide. The DFT code gives the permittivity, the screening and the levels. Our own scripts fit the range, and find the band edges, taking levels between the k-mesh's points from a like hybrid of shorter range."}, "notes": ["The share at long range is the inverse of the electronic permittivity, which by perturbation theory in r²SCAN is 2.66."], "values": {"band_gap_by_DD-RSH-CAM_in_eV": 8.92, "excess_of_the_least_direct_gap_over_the_band_gap_by_DD-RSH-CAM_in_eV": 0.18, "electronic_permittivity_by_r²SCAN": 2.66, "inverse_range_of_the_screening_in_Å⁻¹": 1.27}, "structure": {"cell": {"a": 5.367}, "sites": [["Cs", "1a", 0, 0, 0], ["Ca", "1b", 0.5, 0.5, 0.5], ["Cl", "3c", 0, 0.5, 0.5]], "relaxed_in": "r²SCAN+rVV10", "starting_structure": "the ideal cubic perovskite, at the Materials Project's calculated volume"}, "notes_on_the_results": {"notes": ["The DFT code calculated the crystal as relaxed in r²SCAN+rVV10, with no atom moved, and made its orbitals self-consistent in the dielectric-dependent hybrid DD-RSH-CAM. Here its share of exact exchange falls from 100% at short range to 37.5% at long range, and the rest is PBE's. The share is half way down when two electrons are 0.38 Å apart.", "The inverse range, μ = 1.27 Å⁻¹, is fitted to the screening, as calculated at 618 wavevectors in the random-phase approximation on r²SCAN's bands.", "Band gap in DD-RSH-CAM, with spin–orbit coupling: 8.92 eV, indirect, from R to Γ. The least direct gap is 9.11 eV, at Γ. Without the coupling the band gap is 8.95 eV."]}, "run_times": {"this_calculation": ["r²SCAN DFPT permittivity and Born charges with their ground state (5 atoms, 54 k-points, further k-points of its own for the field's response): 21 s on 4 vCPUs (Intel Xeon).", "RPA@r²SCAN dielectric matrix at one q-point with its ground state (5 atoms, 4 k-points, 645 empty bands, 150 eV screening cutoff): 8 s on 16 vCPUs (Intel Xeon).", "DD-RSH-CAM single point (5 atoms, 32 k-points): 7 s on 16 vCPUs (AMD EPYC).", "r²SCAN+SOC single point with band energies (5 atoms, 54 k-points, with a search for the band edges over many further k-points): 6 s on 16 vCPUs (Intel Xeon).", "DD-RSH-CAM+SOC single point (5 atoms, 32 k-points): 21 s on 16 vCPUs (AMD EPYC).", "Together these used 13 vCPU-minutes."]}}